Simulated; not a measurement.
{"material": "amorphous Al₂O₃ on InAlAs₂", "family": "amorphous insulators on silicon, germanium and other cubic channels", "design": {"channel": "InAlAs2", "host": "Al", "guest": null, "share": 0.1, "nitrogen": 0}, "what": "one periodic stack of amorphous Al₂O₃ and InAlAs₂(001), with two interfaces", "formula": "Al92In24As40O114", "method": "A stack is periodic, with two abrupt interfaces on InAlAs₂(001), and has no native oxide, interlayer, hydrogen or fixed charge. Both of the channel's faces end in Al and In. The insulator has just enough extra anions to take the electrons of the faces' cut bonds. The channel is an unstrained, ordered cell of eight atoms, and not a random alloy. The insulator was melted and quenched between the faces by the learned potential PET-MAD, with every mass set to 25 u, under restraints that keep the channel whole, its back bonds free of anions, the anions apart and the film unpolarised. Then r²SCAN relaxed it for up to about eight steps at one k-point, with the channel's inner planes held, and lined up the two sides by the potentials at their atoms. The insulator's edges are medians over 6 cells of the glass alone, which PET-MAD quenched and r²SCAN relaxed. They are from PBE0 with 1/ε∞ of exact exchange, in one snapshot of PET-MAD's zero-point and 300 K vibrations. The channel's edges are HSE06's at r²SCAN's lattice, with the valence edge raised as spin–orbit coupling raises r²SCAN's. The code is our DFT code, but for the channel's lattice and spin–orbit shift and the glass's ε∞, which are VASP's.", "check_against_measurements": {"summary": "This method failed its check, against internal photoemission from one group on 12 channels and photoemission from seven groups on silicon. Between channels, a change in the insulator's conduction edge over the channel's valence edge was 0.68 eV off (root mean square), where 0.5 was allowed and predicting no change gives 0.70. A change of insulator was 0.69 eV off for electrons, against 0.64, and 0.87 for holes, against 0.92. Without silica, both were about twice as far off as predicting no change. Against internal photoemission, the conduction edges of insulators other than silica lay 0.5 eV too low on silicon, on average, and 0.5 eV too high on germanium. Barriers for holes were 0.7 eV too high on average, and Al₂O₃'s and HfO₂'s on silicon 0.9 to 2.3 eV too high. Nine of the alloy channels weren't compared, SiGe among them. The channel's gap, which the barrier for electrons subtracts, is unchecked, as are the density, the permittivity and the bonds.", "properties": {}}, "caveats": ["The potential feels no long-range field, and it sets where the ions near the interface end up, and so the interface's dipole. Melting eight pairs again in r²SCAN moved their mean barriers by up to 0.7 eV, and the standard errors leave that out.", "A stack has a gap if r²SCAN gives it over 0.3 eV at its one k-point. The others are averaged in, and the mean is unsound if they are the majority.", "By our own rule, a cell is partly crystallised if its cations' strongest Bragg peak is over half a perfect crystal's. Glassy ones have 0.15 to 0.4 of it, and some lie between.", "The hybrid's gaps of these glasses can miss those of real films by about 2 eV either way. Silica's is 9.9 eV against a measured 8.9 (Afanas'ev and Stesmans, 2000)."], "against_photoemission": "In this design's mean, the insulator's conduction edge over the channel's valence edge is 0.31 eV below one group's measured value, and the barrier for holes is 1.51 eV above what follows from that group's gap of the insulator.", "this_stack": {"electron_barrier_ev": 1.908, "hole_barrier_ev": 3.981, "r2scan_gap_at_one_k_point_ev": 1.908}, "mean_of_all_stacks": {"electron_barrier_ev": 1.977, "hole_barrier_ev": 3.912, "percent_with_a_gap": 100.0}, "partly_crystallised": false, "strongest_bragg_peak_of_the_cations": 0.314, "mean_atom_of_the_channel_faces": {"bonds_to_insulator_anions": 2.188, "bonds_to_insulator_cations": 0.438, "bonds_along_the_face": 0.0, "share_with_under_four_bonds": 0.125}, "largest_force_left_ev_angstrom": 0.128, "quench_ps": 13.8, "structure_from_learned_potential": {"lattice_angstrom": [[11.771, 0.0, 0.0], [0.0, 11.771, 0.0], [0.0, 0.0, 33.289]], "sites_fractional": [["Al", 0.027, 0.0645, 0.4501], ["In", 0.2412, 0.2644, 0.4331], ["Al", 0.9662, 0.489, 0.4579], ["In", 0.2672, 0.7702, 0.4315], ["Al", 0.4599, 0.991, 0.4666], ["In", 0.7663, 0.2656, 0.4379], ["Al", 0.5355, 0.5399, 0.4404], ["In", 0.7379, 0.7376, 0.4173], ["As", 0.097, 0.3862, 0.3957], ["As", 0.3961, 0.1251, 0.4019], ["As", 0.1031, 0.8886, 0.4023], ["As", 0.3987, 0.632, 0.3936], ["As", 0.613, 0.3809, 0.3988], ["As", 0.8962, 0.1347, 0.395], ["As", 0.5986, 0.8913, 0.3987], ["As", 0.905, 0.6161, 0.3963], ["Al", 0.0058, 0.2546, 0.3506], ["In", 0.2527, 0.0059, 0.3565], ["Al", 0.007, 0.7556, 0.3539], ["In", 0.2493, 0.4992, 0.3542], ["Al", 0.5003, 0.2486, 0.3547], ["In", 0.7519, 0.0031, 0.3549], ["Al", 0.5071, 0.7593, 0.3509], ["In", 0.7532, 0.4999, 0.3531], ["As", 0.1142, 0.125, 0.3094], ["As", 0.3858, 0.375, 0.3094], ["As", 0.1142, 0.625, 0.3094], ["As", 0.3858, 0.875, 0.3094], ["As", 0.6142, 0.125, 0.3094], ["As", 0.8858, 0.375, 0.3094], ["As", 0.6142, 0.625, 0.3094], ["As", 0.8858, 0.875, 0.3094], ["Al", 0.0, 0.0, 0.2652], ["In", 0.25, 0.25, 0.2652], ["Al", 0.0, 0.5, 0.2652], ["In", 0.25, 0.75, 0.2652], ["Al", 0.5, 0.0, 0.2652], ["In", 0.75, 0.25, 0.2652], ["Al", 0.5, 0.5, 0.2652], ["In", 0.75, 0.75, 0.2652], ["As", 0.1142, 0.375, 0.221], ["As", 0.3858, 0.125, 0.221], ["As", 0.1142, 0.875, 0.221], ["As", 0.3858, 0.625, 0.221], ["As", 0.6142, 0.375, 0.221], ["As", 0.8858, 0.125, 0.221], ["As", 0.6142, 0.875, 0.221], ["As", 0.8858, 0.625, 0.221], ["Al", 0.0, 0.25, 0.1768], ["In", 0.25, 0.0, 0.1768], ["Al", 0.0, 0.75, 0.1768], ["In", 0.25, 0.5, 0.1768], ["Al", 0.5, 0.25, 0.1768], ["In", 0.75, 0.0, 0.1768], ["Al", 0.5, 0.75, 0.1768], ["In", 0.75, 0.5, 0.1768], ["As", 0.1142, 0.125, 0.1326], ["As", 0.3858, 0.375, 0.1326], ["As", 0.1142, 0.625, 0.1326], ["As", 0.3858, 0.875, 0.1326], ["As", 0.6142, 0.125, 0.1326], ["As", 0.8858, 0.375, 0.1326], ["As", 0.6142, 0.625, 0.1326], ["As", 0.8858, 0.875, 0.1326], ["Al", 0.0017, 0.0026, 0.0901], ["In", 0.253, 0.2497, 0.0866], ["Al", 0.9979, 0.4996, 0.0878], ["In", 0.2526, 0.7477, 0.0886], ["Al", 0.5111, 0.9931, 0.0882], ["In", 0.7514, 0.2487, 0.0852], ["Al", 0.5007, 0.4938, 0.0896], ["In", 0.7514, 0.7497, 0.0878], ["As", 0.1083, 0.3741, 0.0431], ["As", 0.4029, 0.1247, 0.0468], ["As", 0.1177, 0.8818, 0.0472], ["As", 0.3868, 0.6153, 0.0472], ["As", 0.6046, 0.3717, 0.0411], ["As", 0.9004, 0.1235, 0.0433], ["As", 0.6156, 0.8645, 0.0397], ["As", 0.8967, 0.6316, 0.0391], ["Al", 0.0355, 0.2249, 0.9953], ["In", 0.2762, 0.9878, 0.0067], ["Al", 0.0251, 0.7645, 0.9959], ["In", 0.2245, 0.5227, 0.0031], ["Al", 0.4925, 0.2374, 0.991], ["In", 0.7992, 0.9551, 0.0079], ["Al", 0.4833, 0.7353, 0.9945], ["In", 0.7101, 0.5442, 0.0102], ["O", 0.1511, 0.6889, 0.9797], ["Al", 0.3594, 0.9215, 0.9081], ["Al", 0.981, 0.0369, 0.7042], ["O", 0.8674, 0.9375, 0.693], ["O", 0.5016, 0.8838, 0.9126], ["O", 0.2999, 0.5821, 0.8576], ["O", 0.4291, 0.7268, 0.5402], ["O", 0.6843, 0.183, 0.4878], ["Al", 0.882, 0.8205, 0.6606], ["Al", 0.5876, 0.4266, 0.7905], ["Al", 0.2664, 0.2681, 0.6297], ["O", 0.604, 0.1775, 0.9675], ["O", 0.7618, 0.6722, 0.5405], ["O", 0.121, 0.4327, 0.8728], ["Al", 0.2678, 0.0339, 0.673], ["O", 0.7666, 0.7423, 0.6845], ["O", 0.1537, 0.727, 0.6108], ["O", 0.9293, 0.8504, 0.9688], ["O", 0.7035, 0.4452, 0.5241], ["Al", 0.0882, 0.7584, 0.5655], ["O", 0.4963, 0.321, 0.5313], ["O", 0.1545, 0.1839, 0.7458], ["O", 0.1465, 0.1789, 0.6198], ["O", 0.7988, 0.11, 0.817], ["O", 0.4028, 0.6573, 0.9537], ["O", 0.0041, 0.2367, 0.87], ["Al", 0.6368, 0.1724, 0.6028], ["O", 0.5226, 0.5508, 0.5665], ["Al", 0.0947, 0.6471, 0.6492], ["Al", 0.8248, 0.0628, 0.7701], ["O", 0.0191, 0.7671, 0.6713], ["Al", 0.4708, 0.9037, 0.7392], ["O", 0.1933, 0.4243, 0.7429], ["Al", 0.2166, 0.5337, 0.8947], ["O", 0.0029, 0.5467, 0.6363], ["O", 0.345, 0.3363, 0.8853], ["Al", 0.424, 0.2736, 0.6998], ["O", 0.7757, 0.5016, 0.6381], ["Al", 0.1331, 0.834, 0.6994], ["O", 0.3703, 0.4166, 0.687], ["O", 0.1045, 0.637, 0.8952], ["Al", 0.3733, 0.3785, 0.9334], ["Al", 0.9227, 0.6238, 0.5404], ["O", 0.1249, 0.9868, 0.6936], ["Al", 0.2328, 0.8161, 0.7804], ["O", 0.4836, 0.0202, 0.7738], ["O", 0.8171, 0.8712, 0.6158], ["O", 0.7261, 0.7406, 0.8256], ["O", 0.4167, 0.1135, 0.4954], ["Al", 0.8789, 0.9108, 0.9198], ["O", 0.3615, 0.832, 0.9909], ["O", 0.9591, 0.8019, 0.8876], ["Al", 0.4319, 0.5521, 0.845], ["O", 0.5969, 0.931, 0.7003], ["Al", 0.3837, 0.2977, 0.8377], ["Al", 0.7025, 0.1302, 0.9349], ["Al", 0.0557, 0.2608, 0.6494], ["Al", 0.8333, 0.734, 0.8676], ["O", 0.1646, 0.1119, 0.4617], ["O", 0.7417, 0.6189, 0.8862], ["O", 0.1537, 0.143, 0.9833], ["O", 0.258, 0.8112, 0.6709], ["O", 0.9147, 0.6052, 0.8423], ["O", 0.3792, 0.7962, 0.7637], ["O", 0.1411, 0.7706, 0.7444], ["O", 0.3184, 0.024, 0.9443], ["Al", 0.4221, 0.58, 0.527], ["O", 0.4006, 0.7378, 0.6209], ["Al", 0.6247, 0.9184, 0.8882], ["O", 0.6585, 0.6157, 0.4571], ["O", 0.6891, 0.4908, 0.8243], ["O", 0.0786, 0.6322, 0.5373], ["O", 0.9327, 0.3187, 0.6276], ["O", 0.9221, 0.0761, 0.4844], ["Al", 0.2305, 0.2969, 0.7644], ["Al", 0.7526, 0.7758, 0.579], ["O", 0.9673, 0.1616, 0.6757], ["Al", 0.6326, 0.9695, 0.5399], ["Al", 0.4945, 0.4978, 0.703], ["O", 0.7555, 0.8479, 0.8948], ["Al", 0.8036, 0.5094, 0.8579], ["O", 0.9737, 0.0416, 0.7568], ["O", 0.3296, 0.1828, 0.6688], ["O", 0.2565, 0.8058, 0.9126], ["O", 0.5014, 0.4331, 0.9482], ["Al", 0.1144, 0.0732, 0.7756], ["Al", 0.4941, 0.1775, 0.7697], ["O", 0.2075, 0.0757, 0.5455], ["Al", 0.1183, 0.7943, 0.8821], ["O", 0.9689, 0.2897, 0.9565], ["O", 0.7865, 0.0135, 0.9507], ["O", 0.4324, 0.6427, 0.7082], ["O", 0.1115, 0.0862, 0.8279], ["O", 0.5296, 0.5845, 0.8839], ["Al", 0.468, 0.0196, 0.8271], ["Al", 0.8135, 0.1238, 0.5144], ["O", 0.2562, 0.6893, 0.4893], ["O", 0.271, 0.2828, 0.4989], ["Al", 0.2526, 0.1564, 0.944], ["O", 0.5082, 0.6482, 0.8136], ["O", 0.464, 0.4173, 0.8214], ["Al", 0.6584, 0.4018, 0.6518], ["O", 0.7824, 0.0, 0.5458], ["O", 0.2952, 0.5, 0.5343], ["O", 0.1832, 0.1773, 0.8985], ["O", 0.005, 0.0045, 0.5942], ["O", 0.5909, 0.1109, 0.5569], ["Al", 0.5196, 0.5755, 0.9366], ["O", 0.6305, 0.3323, 0.6027], ["O", 0.1281, 0.9532, 0.885], ["O", 0.1047, 0.4941, 0.4729], ["O", 0.7676, 0.1412, 0.731], ["Al", 0.0563, 0.0873, 0.8781], ["O", 0.8832, 0.5826, 0.4897], ["O", 0.8392, 0.24, 0.545], ["Al", 0.8442, 0.2134, 0.6513], ["Al", 0.0115, 0.5354, 0.8737], ["Al", 0.5236, 0.7154, 0.5849], ["O", 0.5891, 0.7926, 0.7552], ["Al", 0.3413, 0.6879, 0.6704], ["Al", 0.3408, 0.3529, 0.5383], ["O", 0.5486, 0.525, 0.7522], ["O", 0.2587, 0.476, 0.9419], ["O", 0.2408, 0.2906, 0.8185], ["O", 0.7611, 0.9211, 0.7655], ["O", 0.3505, 0.9788, 0.8566], ["O", 0.6155, 0.8432, 0.5661], ["O", 0.7807, 0.1205, 0.6169], ["Al", 0.7328, 0.5807, 0.501], ["Al", 0.6663, 0.2448, 0.7199], ["O", 0.4627, 0.1739, 0.824], ["O", 0.1668, 0.355, 0.6593], ["O", 0.9167, 0.0337, 0.8888], ["Al", 0.1442, 0.053, 0.5903], ["O", 0.3526, 0.8888, 0.4757], ["Al", 0.4875, 0.6758, 0.7604], ["O", 0.7886, 0.2249, 0.9038], ["O", 0.4671, 0.5181, 0.4839], ["O", 0.5843, 0.9646, 0.4915], ["Al", 0.281, 0.7428, 0.9585], ["Al", 0.9191, 0.2977, 0.9085], ["O", 0.881, 0.3699, 0.4739], ["Al", 0.1812, 0.5674, 0.5071], ["Al", 0.2604, 0.133, 0.5038], ["Al", 0.8422, 0.3752, 0.5269], ["O", 0.5335, 0.159, 0.7153], ["O", 0.5833, 0.922, 0.8349], ["O", 0.2486, 0.9784, 0.6223], ["Al", 0.6327, 0.6326, 0.847], ["O", 0.2203, 0.5915, 0.6724], ["O", 0.3917, 0.9798, 0.6976], ["O", 0.5487, 0.1113, 0.6366], ["O", 0.6634, 0.0638, 0.8883], ["O", 0.224, 0.968, 0.7822], ["O", 0.3616, 0.2543, 0.9627], ["Al", 0.5452, 0.1847, 0.5129], ["O", 0.185, 0.8093, 0.8317], ["O", 0.3784, 0.2637, 0.7516], ["Al", 0.5224, 0.0454, 0.6802], ["O", 0.3298, 0.3161, 0.588], ["O", 0.5897, 0.5387, 0.6649], ["O", 0.9039, 0.4788, 0.5615], ["O", 0.6048, 0.6462, 0.9743], ["Al", 0.7278, 0.8742, 0.7154], ["O", 0.5606, 0.3523, 0.6939], ["Al", 0.2256, 0.4533, 0.6945], ["Al", 0.5892, 0.416, 0.5583], ["Al", 0.1511, 0.2878, 0.8632], ["Al", 0.2056, 0.9641, 0.838], ["Al", 0.7031, 0.6287, 0.6545], ["Al", 0.3167, 0.8023, 0.5175], ["Al", 0.9054, 0.4623, 0.6149], ["Al", 0.6651, 0.8496, 0.7978], ["O", 0.6109, 0.2893, 0.7696], ["Al", 0.2684, 0.828, 0.6136], ["O", 0.7445, 0.2942, 0.6756], ["O", 0.8976, 0.4375, 0.8894], ["O", 0.2217, 0.8375, 0.5564], ["O", 0.937, 0.756, 0.5675], ["Al", 0.7992, 0.1102, 0.8672], ["O", 0.658, 0.697, 0.612], ["Al", 0.8593, 0.0037, 0.5926]]}, "structure_after_r2scan": {"lattice_angstrom": [[11.771, 0.0, 0.0], [0.0, 11.771, 0.0], [0.0, 0.0, 33.289]], "sites_fractional": [["Al", 0.0194, 0.0608, 0.4506], ["In", 0.233, 0.2622, 0.4349], ["Al", 0.9589, 0.4837, 0.4588], ["In", 0.2628, 0.7671, 0.4327], ["Al", 0.4513, 0.9869, 0.4679], ["In", 0.7584, 0.2618, 0.4382], ["Al", 0.5293, 0.5392, 0.4412], ["In", 0.7346, 0.7414, 0.4207], ["As", 0.093, 0.3847, 0.3962], ["As", 0.39, 0.1262, 0.4031], ["As", 0.0995, 0.8858, 0.4032], ["As", 0.3948, 0.6316, 0.3941], ["As", 0.6084, 0.38, 0.3995], ["As", 0.8921, 0.1334, 0.3956], ["As", 0.5942, 0.8906, 0.3995], ["As", 0.8997, 0.6189, 0.3985], ["Al", 0.003, 0.2524, 0.3508], ["In", 0.25, 0.0035, 0.3568], ["Al", 0.0043, 0.7534, 0.3541], ["In", 0.2467, 0.4972, 0.3544], ["Al", 0.498, 0.247, 0.3548], ["In", 0.7488, 1.0, 0.3552], ["Al", 0.5059, 0.7575, 0.3514], ["In", 0.7518, 0.4996, 0.3539], ["As", 0.1142, 0.125, 0.3094], ["As", 0.3858, 0.375, 0.3094], ["As", 0.1142, 0.625, 0.3094], ["As", 0.3858, 0.875, 0.3094], ["As", 0.6142, 0.125, 0.3094], ["As", 0.8858, 0.375, 0.3094], ["As", 0.6142, 0.625, 0.3094], ["As", 0.8858, 0.875, 0.3094], ["Al", 0.0, 0.0, 0.2652], ["In", 0.25, 0.25, 0.2652], ["Al", 0.0, 0.5, 0.2652], ["In", 0.25, 0.75, 0.2652], ["Al", 0.5, 0.0, 0.2652], ["In", 0.75, 0.25, 0.2652], ["Al", 0.5, 0.5, 0.2652], ["In", 0.75, 0.75, 0.2652], ["As", 0.1142, 0.375, 0.221], ["As", 0.3858, 0.125, 0.221], ["As", 0.1142, 0.875, 0.221], ["As", 0.3858, 0.625, 0.221], ["As", 0.6142, 0.375, 0.221], ["As", 0.8858, 0.125, 0.221], ["As", 0.6142, 0.875, 0.221], ["As", 0.8858, 0.625, 0.221], ["Al", 0.0, 0.25, 0.1768], ["In", 0.25, 0.0, 0.1768], ["Al", 0.0, 0.75, 0.1768], ["In", 0.25, 0.5, 0.1768], ["Al", 0.5, 0.25, 0.1768], ["In", 0.75, 0.0, 0.1768], ["Al", 0.5, 0.75, 0.1768], ["In", 0.75, 0.5, 0.1768], ["As", 0.1142, 0.125, 0.1326], ["As", 0.3858, 0.375, 0.1326], ["As", 0.1142, 0.625, 0.1326], ["As", 0.3858, 0.875, 0.1326], ["As", 0.6142, 0.125, 0.1326], ["As", 0.8858, 0.375, 0.1326], ["As", 0.6142, 0.625, 0.1326], ["As", 0.8858, 0.875, 0.1326], ["Al", 0.0008, 0.0031, 0.0898], ["In", 0.2555, 0.2461, 0.0864], ["Al", 0.9984, 0.499, 0.088], ["In", 0.2501, 0.7499, 0.0893], ["Al", 0.5066, 0.9984, 0.0869], ["In", 0.7493, 0.2495, 0.0861], ["Al", 0.5003, 0.4942, 0.0898], ["In", 0.7492, 0.7516, 0.0884], ["As", 0.1045, 0.368, 0.0438], ["As", 0.4086, 0.1354, 0.0435], ["As", 0.1177, 0.8832, 0.0469], ["As", 0.3801, 0.6127, 0.0484], ["As", 0.6046, 0.3722, 0.0415], ["As", 0.8946, 0.1237, 0.0441], ["As", 0.61, 0.8615, 0.0398], ["As", 0.8972, 0.6347, 0.0406], ["Al", 0.0273, 0.2211, 0.9957], ["In", 0.2823, 0.9858, 0.0087], ["Al", 0.0197, 0.7664, 0.9969], ["In", 0.2152, 0.5224, 0.005], ["Al", 0.4896, 0.273, 0.9831], ["In", 0.7926, 0.9553, 0.0088], ["Al", 0.477, 0.7266, 0.9957], ["In", 0.7137, 0.5436, 0.0123], ["O", 0.1443, 0.6869, 0.9812], ["Al", 0.3477, 0.9145, 0.9083], ["Al", 0.9731, 0.0307, 0.7049], ["O", 0.8608, 0.9311, 0.6927], ["O", 0.4902, 0.8782, 0.9123], ["O", 0.2869, 0.5783, 0.8577], ["O", 0.418, 0.724, 0.5424], ["O", 0.676, 0.1784, 0.4887], ["Al", 0.8749, 0.8148, 0.6594], ["Al", 0.5762, 0.417, 0.7923], ["Al", 0.2566, 0.2591, 0.6305], ["O", 0.5954, 0.1924, 0.964], ["O", 0.7552, 0.6716, 0.5405], ["O", 0.1078, 0.431, 0.8732], ["Al", 0.259, 0.0238, 0.6741], ["O", 0.7599, 0.7376, 0.6845], ["O", 0.1492, 0.7125, 0.612], ["O", 0.9218, 0.8514, 0.9699], ["O", 0.6961, 0.4415, 0.5258], ["Al", 0.0778, 0.7494, 0.5684], ["O", 0.4878, 0.3171, 0.5329], ["O", 0.141, 0.1748, 0.7466], ["O", 0.1368, 0.1705, 0.62], ["O", 0.7887, 0.105, 0.817], ["O", 0.3929, 0.6469, 0.9555], ["O", 0.9955, 0.2334, 0.8704], ["Al", 0.6269, 0.167, 0.604], ["O", 0.5126, 0.5466, 0.5679], ["Al", 0.0857, 0.6373, 0.6506], ["Al", 0.813, 0.0538, 0.7705], ["O", 0.0105, 0.7598, 0.6711], ["Al", 0.4579, 0.8921, 0.7408], ["O", 0.1814, 0.4154, 0.7439], ["Al", 0.2017, 0.5341, 0.8948], ["O", 0.996, 0.5339, 0.6395], ["O", 0.325, 0.3362, 0.8841], ["Al", 0.4133, 0.2644, 0.7007], ["O", 0.7669, 0.4949, 0.6391], ["Al", 0.1218, 0.8254, 0.7006], ["O", 0.3598, 0.408, 0.6888], ["O", 0.0889, 0.6341, 0.8961], ["Al", 0.3452, 0.3718, 0.9332], ["Al", 0.913, 0.6166, 0.5422], ["O", 0.1157, 0.9783, 0.6948], ["Al", 0.2167, 0.8065, 0.7818], ["O", 0.4685, 0.0113, 0.7746], ["O", 0.8045, 0.8697, 0.6162], ["O", 0.7098, 0.7338, 0.8278], ["O", 0.4088, 0.1096, 0.4967], ["Al", 0.8676, 0.9078, 0.9207], ["O", 0.3589, 0.8261, 0.9913], ["O", 0.9449, 0.7977, 0.8886], ["Al", 0.418, 0.5394, 0.847], ["O", 0.5892, 0.9219, 0.7018], ["Al", 0.3693, 0.2886, 0.8376], ["Al", 0.6926, 0.1297, 0.9347], ["Al", 0.0461, 0.2527, 0.6496], ["Al", 0.8183, 0.7292, 0.8693], ["O", 0.1562, 0.1098, 0.463], ["O", 0.7267, 0.613, 0.8883], ["O", 0.1424, 0.1355, 0.9842], ["O", 0.2467, 0.8023, 0.6725], ["O", 0.8989, 0.6015, 0.844], ["O", 0.3624, 0.7853, 0.7652], ["O", 0.1242, 0.7622, 0.7457], ["O", 0.3079, 0.0154, 0.9447], ["Al", 0.4129, 0.5781, 0.5281], ["O", 0.3925, 0.7313, 0.6232], ["Al", 0.6136, 0.9149, 0.8886], ["O", 0.653, 0.6139, 0.4578], ["O", 0.6753, 0.4829, 0.8265], ["O", 0.0676, 0.632, 0.5366], ["O", 0.9223, 0.311, 0.6289], ["O", 0.9145, 0.0676, 0.4855], ["Al", 0.2177, 0.2874, 0.7649], ["Al", 0.7421, 0.7696, 0.5806], ["O", 0.9585, 0.155, 0.6768], ["Al", 0.6232, 0.964, 0.5412], ["Al", 0.484, 0.4896, 0.7048], ["O", 0.743, 0.8438, 0.8967], ["Al", 0.7896, 0.5042, 0.8597], ["O", 0.9615, 0.0326, 0.7574], ["O", 0.3194, 0.1732, 0.6696], ["O", 0.2461, 0.7984, 0.9136], ["O", 0.4776, 0.4148, 0.9538], ["Al", 0.1015, 0.0643, 0.7765], ["Al", 0.4818, 0.168, 0.7707], ["O", 0.2029, 0.0687, 0.5467], ["Al", 0.1036, 0.7902, 0.8836], ["O", 0.9617, 0.2864, 0.9565], ["O", 0.7752, 0.0131, 0.9515], ["O", 0.4207, 0.6335, 0.7101], ["O", 0.0965, 0.0758, 0.8285], ["O", 0.5158, 0.5625, 0.887], ["Al", 0.4546, 0.0108, 0.8277], ["Al", 0.8056, 0.1191, 0.5147], ["O", 0.2491, 0.6848, 0.4905], ["O", 0.2625, 0.2787, 0.5008], ["Al", 0.24, 0.1459, 0.9449], ["O", 0.494, 0.6381, 0.8167], ["O", 0.4512, 0.4071, 0.8224], ["Al", 0.6494, 0.3957, 0.6536], ["O", 0.7731, 0.9962, 0.5466], ["O", 0.2869, 0.4965, 0.5355], ["O", 0.1728, 0.1715, 0.899], ["O", 0.9959, 0.9956, 0.5945], ["O", 0.5813, 0.1061, 0.5581], ["Al", 0.5067, 0.5602, 0.94], ["O", 0.6206, 0.327, 0.6042], ["O", 0.1164, 0.9478, 0.8867], ["O", 0.0961, 0.4857, 0.4753], ["O", 0.7548, 0.1294, 0.7308], ["Al", 0.0455, 0.0832, 0.8788], ["O", 0.8751, 0.574, 0.4917], ["O", 0.8326, 0.2348, 0.5454], ["Al", 0.8341, 0.2075, 0.6534], ["Al", 0.9972, 0.5319, 0.8745], ["Al", 0.5137, 0.7104, 0.5865], ["O", 0.5703, 0.784, 0.7582], ["Al", 0.3312, 0.6797, 0.6721], ["Al", 0.3324, 0.3493, 0.5399], ["O", 0.5349, 0.5157, 0.7546], ["O", 0.2415, 0.4759, 0.9421], ["O", 0.2267, 0.2817, 0.8189], ["O", 0.7502, 0.911, 0.7659], ["O", 0.3367, 0.9706, 0.8569], ["O", 0.605, 0.8386, 0.5681], ["O", 0.7712, 0.1162, 0.6182], ["Al", 0.7248, 0.5767, 0.5019], ["Al", 0.6546, 0.2359, 0.721], ["O", 0.4491, 0.1653, 0.825], ["O", 0.1577, 0.3451, 0.6604], ["O", 0.9058, 0.0293, 0.8891], ["Al", 0.136, 0.0438, 0.5906], ["O", 0.3425, 0.8862, 0.4776], ["Al", 0.4723, 0.666, 0.7631], ["O", 0.7801, 0.2212, 0.9032], ["O", 0.4621, 0.5184, 0.4852], ["O", 0.5749, 0.9585, 0.4931], ["Al", 0.2744, 0.7384, 0.9598], ["Al", 0.9101, 0.2933, 0.9088], ["O", 0.8729, 0.3644, 0.4745], ["Al", 0.1726, 0.5637, 0.508], ["Al", 0.2526, 0.129, 0.5049], ["Al", 0.835, 0.3705, 0.5276], ["O", 0.522, 0.1501, 0.7168], ["O", 0.5731, 0.9178, 0.8353], ["O", 0.2387, 0.9692, 0.6235], ["Al", 0.617, 0.6246, 0.8497], ["O", 0.2105, 0.5832, 0.6747], ["O", 0.383, 0.9697, 0.6985], ["O", 0.5425, 0.1046, 0.6388], ["O", 0.6537, 0.0597, 0.8887], ["O", 0.21, 0.9587, 0.7829], ["O", 0.3454, 0.2478, 0.9612], ["Al", 0.5371, 0.1809, 0.514], ["O", 0.1677, 0.8026, 0.833], ["O", 0.3659, 0.2539, 0.7525], ["Al", 0.5143, 0.0356, 0.6817], ["O", 0.3201, 0.3119, 0.5895], ["O", 0.5836, 0.5318, 0.6683], ["O", 0.8967, 0.4721, 0.5633], ["O", 0.5942, 0.6319, 0.9761], ["Al", 0.7243, 0.8716, 0.7146], ["O", 0.5493, 0.3431, 0.6946], ["Al", 0.2148, 0.4443, 0.6956], ["Al", 0.5808, 0.4124, 0.5596], ["Al", 0.1421, 0.2861, 0.8648], ["Al", 0.1911, 0.9561, 0.8388], ["Al", 0.695, 0.6221, 0.6559], ["Al", 0.3054, 0.7992, 0.5192], ["Al", 0.8968, 0.4549, 0.6165], ["Al", 0.6521, 0.8412, 0.7984], ["O", 0.5996, 0.2803, 0.7709], ["Al", 0.2592, 0.8187, 0.6151], ["O", 0.7364, 0.2901, 0.6781], ["O", 0.8858, 0.4337, 0.8907], ["O", 0.209, 0.8312, 0.5584], ["O", 0.9274, 0.7375, 0.5756], ["Al", 0.7891, 0.1058, 0.8672], ["O", 0.649, 0.6888, 0.6131], ["Al", 0.8495, 0.0007, 0.5933]]}, "definitions": "The barrier for holes is the channel's valence edge less the insulator's, and that for electrons is the insulator's conduction edge less the channel's. By our own rule, the glass's valence edge passes over one filled level for every 20 anions, which in oxides usually puts it 0.2 to 0.7 eV under the highest, and with nitrogen can put it further. Its conduction edge passes over up to as many empty levels that are spread over fewer than ten atoms.", "run_times": ["r²SCAN and HSE06 on the channel's crystal in our DFT code (8 atoms): 322 s on 16 vCPUs (Intel Xeon).", "melt, quench and vibrations of the glass with PET-MAD, 6 runs (125 atoms): 1,840 to 2,189 s each on 4 vCPUs (Intel Xeon).", "r²SCAN relaxation of the glass in our DFT code, 6 runs (125 atoms): 111 to 282 s each on 16 vCPUs (AMD EPYC, Intel Xeon).", "levels of the glass in our DFT code, once with HSE06 and twice with dielectric-dependent PBE0, 6 runs (125 atoms): 141 to 354 s each on 16 vCPUs (AMD EPYC, Intel Xeon).", "melt and quench of the insulator on the channel with PET-MAD, 10 runs (270 atoms): 709 to 1,705 s each on 16 vCPUs (AMD EPYC, Intel Xeon).", "r²SCAN relaxation of the stack in our DFT code, 10 runs (270 atoms): 122 to 547 s each on 16 vCPUs (AMD EPYC, Intel Xeon)."]}